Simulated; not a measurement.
{"formula": "Y6InSe3S2", "space_group": "C2/m", "property": "Bader charges", "method": {"name": "r²SCAN, with Bader's analysis of the density", "program": "our DFT code", "known_error": "In our tests on over 100 crystals, our DFT code's and VASP's mean charges of an element differed by 0.01 e in the median, and by about 0.3 e at most, in perchlorates, where our DFT code's match a calculation with all the electrons."}, "notes": ["Sites are numbered by element in the order of the structure's list, and are given only where an element's atoms differ by 0.05 e or more.", "A Bader charge is not an oxidation state: in a salt it's usually smaller, and in an alloy it also counts how the atoms share the space.", "Our own script averages the atoms' charges, and gives any maximum of the density on a bond between two like atoms of a non-metal or metalloid to those atoms.", "Electrons between the atoms, as in an electride, count as an atom's unless the density has a maximum there."], "structure": {"cell": {"a": 17.891, "b": 4.007, "c": 8.304, "beta": 104.03}, "sites": [["Y", "4i", 0.1691, 0, 0.1002], ["Y", "4i", 0.1722, 0, 0.572], ["Y", "4i", 0.4953, 0, 0.7391], ["In", "2a", 0, 0, 0], ["Se", "2c", 0, 0, 0.5], ["Se", "4i", 0.3335, 0, 0.1699], ["S", "4i", 0.331, 0, 0.6625]], "relaxed_in": "r²SCAN", "starting_structure": "a calculated one from the Alexandria database"}, "values": {"mean_charges_e": {"Y": 1.7, "In": -1.96, "Se": -1.58, "S": -1.75}, "charges_of_unlike_sites_e": {"Y1": 1.72, "Y2": 1.73, "Y3": 1.65}, "mean_basin_volumes_Å3": {"Y": 16.3, "In": 37.5, "Se": 32.2, "S": 28.4}}, "ground_state": {"method": "r²SCAN", "program": "our DFT code", "energy_above_hull_meV_per_atom": 48, "magnetic_order": "none"}, "run_times": {"this_property": ["Our DFT code, r²SCAN single point with Bader charges (12 atoms, 288 k-points): 12 s on 16 vCPUs (AMD EPYC)."]}}